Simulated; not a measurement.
{"formula": "La2AuAl7", "space_group": "P-4m2", "property": "Mössbauer parameters", "of": {"nucleus": "197Au"}, "method": {"name": "r²SCAN", "program": "dft", "known_error": "Those of linear gold(I) were 11 to 38% too small, and those of square-planar gold(III) up to 1.9 mm/s off, most of all where the measured one is near zero."}, "notes": ["Spin–orbit coupling is left out, which can move the gradients at and beside Au. In our tests it moved some heavy elements' by next to nothing, and Bi's in Bi₂Se₃ by over half.", "The line was fitted to shifts from −1.47 to +2.45 mm/s, so one outside that range may be further off."], "caution": "The crystal's structure or ground state is in some doubt; see the notes after the results.", "values": {"sites": {"Au": {"isomer_shift_mm_per_s": null, "quadrupole_splitting_mm_per_s": -1.42, "Vzz_1e21_V_per_m2": -13.4, "asymmetry": 0, "Vzz_axis": "along c"}}}, "structure": {"cell": {"a": 4.36, "c": 11.018}, "sites": [["La", "2g", 0, 0.5, 0.2504], ["Au", "1a", 0, 0, 0], ["Al", "1b", 0.5, 0.5, 0], ["Al", "1c", 0.5, 0.5, 0.5], ["Al", "1d", 0, 0, 0.5], ["Al", "2g", 0, 0.5, 0.6377], ["Al", "2g", 0, 0.5, 0.8699]], "relaxed_in": "r²SCAN", "starting_structure": "a calculated one from the Alexandria database"}, "ground_state": {"method": "r²SCAN", "program": "dft", "energy_above_hull_meV_per_atom": 38, "magnetic_order": "none"}, "notes_on_the_results": {"notes": ["The parameters are for atoms at rest. Velocities are for the γ ray of 77.3 keV. The splitting has the sign of eQVzz, for the ground level's tabulated quadrupole moment Q of +547 mb (Stone, IAEA, INDC(NDS)-0833, 2021).", "At Au the isomer shift comes out as +3.61 mm/s.", "By Löwdin's projections in the DFT code, Au's d orbitals hold 9.55 electrons, and dxy + dx²−y² − (dxz + dyz)/2 − dz² is 0.00, with z along the axis of Vzz. These counts move charge from anions to cations, so they compare only between sites with like neighbours, and to about 0.03 electron. A positive imbalance makes Vzz more positive, but uneven p orbitals, which aren't counted, often outweigh it.", "The isomer shift is against a source in Pt, from the density at the nucleus by a straight line that is fitted to the measured shifts of 12 sites. It misses those by nearly a fifth of their range, so the shift isn't given as a value.", "The remaining notes are on the crystal's structure and ground state.", "The crystal lies 38 meV per atom above another structure of this formula, one built by analogy with a form of La₂AuGa₇, in space group P4mm."]}, "run_times": {"this_property": ["r²SCAN single point with electric field gradients (10 atoms, 1,960 k-points): 1.8 min on 4 vCPUs (Intel Xeon).", "r²SCAN single point with electric field gradients on a coarser k-mesh as a check (10 atoms, 968 k-points): 26 s on 4 vCPUs (Intel Xeon).", "r²SCAN single point (10 atoms, 384 k-points): 33 s on 4 vCPUs (Intel Xeon).", "Together these used 11 vCPU-minutes."]}}